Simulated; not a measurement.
{"series": "Knocking F, kicked with any ligands of its own, off bare Ge(100), with buckled dimers (p(2×2)), along the normal, after a modification (added F)", "what_changes": "the coverage, and with it the site", "about": "These values are gathered from the members' own records, and the series may have further members that aren't given here. A pair of members is compared in the methods that have both. The methods disagree on it if two put it in opposite orders, each by more than any stated margin, and it's otherwise too close to tell if one is within that margin. Signs are counted likewise. A percentage is null where the mean size is within the margin. Agreement between methods doesn't show that they're right.", "quantities": [{"quantity": "the least kick that takes it off, in eV", "methods_and_checks": ["Molecular dynamics in r²SCAN in VASP, on few k-points, with each threshold found to within 3%. Where surfaces are compared, each has one site, chosen for its few bonds to the host, and beside a foreign atom if any is. It needn't be the easiest site. A group's atoms all get the same velocity, and the threshold for a recoil of just one of them could be quite different. A sample was searched again in other functionals. Three thresholds in r²SCAN were checked against electron-beam damage. A threshold's largest part is the energy to free an atom, which was checked by 24 elements' cohesive energies, without zero-point or spin–orbit terms. In r²SCAN those are a mean of 0.36 eV (6%) off, and the differences between elements 0.51 eV (25%), of which 94% have the right sign. The three thresholds meet the marks that were set beforehand, but those differences miss theirs, of 20%, so a comparison between elemental solids is rough."], "members": [{"member": "2 in the cell, or 1.6 per nm²: F from atom 72, with 1 bond to Ge", "r²SCAN": 5.06}, {"member": "4 in the cell, or 3.1 per nm²: F from atom 53, with 1 bond to Ge", "r²SCAN": 5.07}, {"member": "6 in the cell, or 4.7 per nm²: F from atom 74, with 1 bond to Ge", "r²SCAN": 5.1}, {"member": "8 in the cell, or 6.3 per nm²: F from atom 72, with 1 bond to Ge", "r²SCAN": 5.09}, {"member": "10 in the cell, or 7.8 per nm²: F from atom 81, with 1 bond to Ge", "r²SCAN": 5.34}, {"member": "12 in the cell, or 9.4 per nm²: F from atom 55, with 1 bond to Ge", "r²SCAN": 5.32}, {"member": "16 in the cell, or 12.5 per nm²: F from atom 43, with 1 bond to Ge", "r²SCAN": 5.3}, {"member": "20 in the cell, or 15.6 per nm²: F from atom 80, with 1 bond to Ge", "note": "F₃Ge leaves.", "r²SCAN": 6.01}]}, {"quantity": "the frozen removal energy, in eV", "methods_and_checks": ["In VASP, on few k-points. The energy to take the kicked atoms far away with every atom frozen, theirs and the slab's, as single points on the r²SCAN structure. The slab and the free atoms are each neutral, and each the lowest that a few starting spins led to. The other methods start from r²SCAN's electronic states, and only rVV10 has long-range dispersion. Nothing relaxes, so it's more than a desorption energy. It can't be measured."], "members": [{"member": "2 in the cell, or 1.6 per nm²: F from atom 72, with 1 bond to Ge", "r²SCAN": 4.8, "r²SCAN+rVV10": 4.83, "PBEsol": 5.16, "RPBE": 4.6, "HSE06": 4.66}, {"member": "4 in the cell, or 3.1 per nm²: F from atom 53, with 1 bond to Ge", "r²SCAN": 4.74, "r²SCAN+rVV10": 4.78, "PBEsol": 5.1, "RPBE": 4.55, "HSE06": 4.61}, {"member": "6 in the cell, or 4.7 per nm²: F from atom 74, with 1 bond to Ge", "r²SCAN": 4.7, "r²SCAN+rVV10": 4.73, "PBEsol": 5.07, "RPBE": 4.51, "HSE06": 4.56}, {"member": "8 in the cell, or 6.3 per nm²: F from atom 72, with 1 bond to Ge", "r²SCAN": 4.65, "r²SCAN+rVV10": 4.69, "PBEsol": 5.03, "RPBE": 4.46, "HSE06": 4.5}, {"member": "10 in the cell, or 7.8 per nm²: F from atom 81, with 1 bond to Ge", "r²SCAN": 4.97, "r²SCAN+rVV10": 5.01, "PBEsol": 5.26, "RPBE": 4.68, "HSE06": 4.78}, {"member": "12 in the cell, or 9.4 per nm²: F from atom 55, with 1 bond to Ge", "r²SCAN": 4.95, "r²SCAN+rVV10": 5.0, "PBEsol": 5.25, "RPBE": 4.66, "HSE06": 4.77}, {"member": "16 in the cell, or 12.5 per nm²: F from atom 43, with 1 bond to Ge", "r²SCAN": 4.91, "r²SCAN+rVV10": 4.96, "PBEsol": 5.21, "RPBE": 4.62, "HSE06": 4.73}, {"member": "20 in the cell, or 15.6 per nm²: F from atom 80, with 1 bond to Ge", "r²SCAN": 5.03, "r²SCAN+rVV10": 5.08, "PBEsol": 5.28, "RPBE": 4.69, "HSE06": 4.83}], "agreement": {"margin": 0.1, "all methods": {"on_each_member's_sign": {"agree": 8, "disagree": 0}, "on_each_pair's_order": {"agree": 12, "disagree": 0, "too_close_to_tell": 16}}, "r²SCAN+rVV10 against r²SCAN": {"on_each_member's_sign": {"agree": 8, "disagree": 0}, "on_each_pair's_order": {"agree": 18, "disagree": 0, "too_close_to_tell": 10}, "mean_difference": 0.0413, "mean_absolute_difference_as_percent_of_the_mean_size": 0.9, "mean_absolute_difference_in_changes_between_members_as_percent_of_their_mean_size": 5.7}, "PBEsol against r²SCAN": {"on_each_member's_sign": {"agree": 8, "disagree": 0}, "on_each_pair's_order": {"agree": 14, "disagree": 0, "too_close_to_tell": 14}, "mean_difference": 0.326, "mean_absolute_difference_as_percent_of_the_mean_size": 6.7, "mean_absolute_difference_in_changes_between_members_as_percent_of_their_mean_size": 32.6}, "RPBE against r²SCAN": {"on_each_member's_sign": {"agree": 8, "disagree": 0}, "on_each_pair's_order": {"agree": 12, "disagree": 0, "too_close_to_tell": 16}, "mean_difference": -0.248, "mean_absolute_difference_as_percent_of_the_mean_size": 5.1, "mean_absolute_difference_in_changes_between_members_as_percent_of_their_mean_size": 40.8}, "HSE06 against r²SCAN": {"on_each_member's_sign": {"agree": 8, "disagree": 0}, "on_each_pair's_order": {"agree": 16, "disagree": 0, "too_close_to_tell": 12}, "mean_difference": -0.164, "mean_absolute_difference_as_percent_of_the_mean_size": 3.4, "mean_absolute_difference_in_changes_between_members_as_percent_of_their_mean_size": 18.7}}}]}